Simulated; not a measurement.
{"formula": "KIrPtGe2", "space_group": "I-4m2", "property": "electric field gradients and quadrupole couplings", "method": {"name": "r²SCAN", "program": "dft", "known_error": "These runs use's own PAW data, which differ from the ground state's."}, "notes": ["The gradients are for atoms at rest. Vzz is the tensor's principal value of largest size. A coupling is the size of eQVzz/h, for the isotope's tabulated quadrupole moment Q (Stone, IAEA, INDC(NDS)-0833, 2021).", "Spin–orbit coupling is left out, which can move the gradients at and beside Ir and Pt. In our tests it moved some heavy elements' by next to nothing, and Bi's in Bi₂Se₃ by over half.", "We haven't compared a gradient at Pt with measurement, so the known error doesn't cover it."], "caution": "Some of these results are doubtful; see the notes after them.", "structure": {"cell": {"a": 4.034, "c": 13.722}, "sites": [["K", "2a", 0, 0, 0], ["Ir", "2c", 0, 0.5, 0.25], ["Pt", "2d", 0, 0.5, 0.75], ["Ge", "4e", 0, 0, 0.3537]], "relaxed_in": "r²SCAN", "starting_structure": "a calculated one from the Alexandria database"}, "values": {"sites": {"K": {"Vzz_1e21_V_per_m2": -1.11, "asymmetry": 0.0, "isotope": "39K", "quadrupole_coupling_size_MHz": 1.62, "highest_NQR_line_MHz": 0.809}, "Ir": {"Vzz_1e21_V_per_m2": 12.8, "asymmetry": 0.0, "Vzz_axis": "along c", "isotope": "191Ir", "quadrupole_coupling_size_MHz": 252, "highest_NQR_line_MHz": 126}, "Pt": {"Vzz_1e21_V_per_m2": 22.6, "asymmetry": 0.0}, "Ge": {"Vzz_1e21_V_per_m2": 5.31, "asymmetry": 0.58, "isotope": "73Ge", "quadrupole_coupling_size_MHz": 25.2, "highest_NQR_line_MHz": 4.08}}}, "ground_state": {"method": "r²SCAN", "program": "dft", "energy_above_hull_meV_per_atom": 0, "magnetic_order": "none"}, "notes_on_the_results": {"notes": ["By Löwdin's projections in the DFT code, Ir's d orbitals hold 8.11 electrons, and dxy + dx²−y² − (dxz + dyz)/2 − dz² is −0.21, with z along the axis of Vzz. These counts move charge from anions to cations, so they compare only between sites with like neighbours, and to about 0.03 electron. A positive imbalance makes Vzz more positive, but uneven p orbitals, which aren't counted, often outweigh it.", "The gradient at Pt is what is left of large parts that cancel.", "The gradient at Ir is less sure than the known error says.", "At K, Pt and Ge, a coarser mesh of k-points may change the gradient by up to a quarter, or by 0.04 × 10²¹ V/m² where it is small."]}, "run_times": {"this_property": ["r²SCAN single point with electric field gradients (5 atoms, 3,888 k-points): 56 s on 4 vCPUs (Intel Xeon).", "r²SCAN single point with electric field gradients on a coarser k-mesh as a check (5 atoms, 1,728 k-points): 20 s on 4 vCPUs (Intel Xeon).", "r²SCAN single point (5 atoms, 800 k-points): 31 s on 4 vCPUs (Intel Xeon).", "Together these used 7.1 vCPU-minutes."]}}